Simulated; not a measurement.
{"formula": "Fe3Rh5", "space_group": "Cmmm", "property": "Bader charges", "method": {"name": "r²SCAN, with Bader's analysis of the density", "program": "our DFT code", "known_error": "In our tests on over 100 crystals, our DFT code's and VASP's mean charges of an element differed by 0.01 e in the median, and by about 0.3 e at most, in perchlorates, where our DFT code's match a calculation with all the electrons."}, "notes": ["Sites are numbered by element in the order of the structure's list, and are given only where an element's atoms differ by 0.05 e or more.", "A Bader charge is not an oxidation state: in a salt it's usually smaller, and in an alloy it also counts how the atoms share the space.", "Our own script averages the atoms' charges, and gives any maximum of the density on a bond between two like atoms of a non-metal or metalloid to those atoms.", "Electrons between the atoms, as in an electride, count as an atom's unless the density has a maximum there.", "The remaining notes are on the crystal's structure and ground state.", "r²SCAN puts the magnetic metals Cr, Fe and Co too low in energy beside many of their compounds, so one that has been made can seem unstable, most of all where that element is among its competing phases.", "r²SCAN can give a metal moments that are too large, or that the real one lacks, and can choose the wrong order."], "caution": "The crystal's structure or ground state is in some doubt; see the notes after the results.", "structure": {"cell": {"a": 6.863, "b": 7.96, "c": 3.96}, "sites": [["Fe", "2a", 0, 0, 0], ["Fe", "4j", 0, 0.2768, 0.5], ["Rh", "2b", 0.5, 0, 0], ["Rh", "4e", 0.25, 0.25, 0], ["Rh", "4h", 0.2197, 0, 0.5]], "relaxed_in": "r²SCAN", "starting_structure": "a calculated one from the Alexandria database"}, "values": {"mean_charges_e": {"Fe": 0.73, "Rh": -0.44}, "charges_of_unlike_sites_e": {"Fe1": 0.69, "Fe2": 0.74, "Rh1": -0.28, "Rh2": -0.44, "Rh3": -0.5}, "mean_basin_volumes_Å3": {"Fe": 10.1, "Rh": 15.6}}, "ground_state": {"method": "r²SCAN", "program": "our DFT code", "energy_above_hull_meV_per_atom": 62, "magnetic_order": "ferromagnetic", "kind_of_order_is_decided_in_this_method": false}, "notes_on_the_results": {"notes": ["The remaining notes are on the crystal's structure and ground state.", "The search of magnetic orders also led to another form, with space group Amm2 and 13.56 Å³ per atom, which is 6 meV per atom lower, and which the energy above the hull doesn't count.", "The magnetic order is undecided, since the lowest states are too close to rank with confidence.", "The ground state leaves out spin–orbit coupling, which is strong on Rh, and can change or remove the moments, and with them the order and any gap."]}, "run_times": {"this_property": ["Our DFT code, r²SCAN single point with Bader charges (8 atoms, 1,000 k-points, spin-polarised): 28 s on 16 vCPUs (AMD EPYC)."]}}